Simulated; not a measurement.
{"formula": "TaCoGa", "space_group": "P-6m2", "property": "magnetic ground state among collinear orders", "method": {"name": "r²SCAN", "program": "dft", "known_error": "On metals of V to Ni other than oxides and halides in our tests, it told rightly whether a magnet has a net moment or is an antiferromagnet in 82 of 96, made strong magnets' net moments 14% too large on average, and gave moments to 13 of 22 that have no magnetic order. Its competing phases and elements may have used any of our builds. Put on one zero, their energies agreed within 0.13 meV per atom in nine of ten, but about one magnetic run in fifty ended in another state."}, "notes": ["The moments are spins alone, and a site's is that within a sphere whose radius is about 0.4 of its atom's shortest bond.", "The values with spin–orbit coupling rest on a further run, with no atom moved and the spins started along c. All the others leave it out.", "r²SCAN puts the magnetic metals Cr, Fe and Co too low in energy beside many of their compounds, so one that has been made can seem unstable, most of all where that element is among its competing phases.", "Plain r²SCAN's moments in the antiferromagnetic metals that we tested were about right where the measured ones are large, but 1 to 2 μB too high where those are about 2 μB or less. Plain r²SCAN also gives moments, small or large, to many metals that have no magnetic order."], "caution": "Some of these results are doubtful; see the notes after them.", "values": {"magnetic_order": "antiferromagnetic", "kind_of_order_is_decided_in_this_method": true, "net_moment_μB_per_formula_unit": 0.0, "site_moments_μB": {"Co": [0.86, -0.86]}, "with_spin_orbit": {"sizes_of_spin_moments_μB": {"Co": 0.86}}, "without_it_on_the_same_k_points": {"sizes_of_spin_moments_μB": {"Co": 0.86}}, "list_of_orders": [{"order": "the ground state's order (spins opposed in all of the Co–Co pairs at 2.78 Å, 2/3 at 4.15 Å and 2/3 at 7.19 Å)", "energy_meV_per_magnetic_atom": -14.8}, {"order": "spins opposed in all of the Co–Co pairs at 2.78 Å, 2/3 at 4.15 Å and 1/3 at 7.19 Å", "energy_meV_per_magnetic_atom": -14.1}, {"order": "spins opposed in all of the Co–Co pairs at 2.78 Å, none at 4.15 Å and none at 7.19 Å (0.7 μB on Co)", "energy_meV_per_magnetic_atom": -11.8}, {"order": "no moments", "energy_meV_per_magnetic_atom": 0}]}, "structure": {"cell": {"a": 4.15, "c": 2.819}, "sites": [["Ta", "1a", 0, 0, 0], ["Co", "1d", "1/3", "2/3", 0.5], ["Ga", "1f", "2/3", "1/3", 0.5]], "relaxed_in": "r²SCAN", "starting_structure": "a calculated one from the Alexandria database"}, "ground_state": {"method": "r²SCAN", "program": "dft", "energy_above_hull_meV_per_atom": 154}, "notes_on_the_results": {"notes": ["By their coarse meshes of k-points, the list's energies can be several meV off.", "Another structure of this formula, one from Alexandria in space group P-62m, lies 100 meV per atom below the crystal.", "Spins are opposed in all of the Co–Co pairs at 2.82 Å. The spins form alternating (101) layers, 2.2 Å apart.", "This is the lowest state found from seven collinear starts. The list's distances and energies, per Co, are from rougher runs with fewer k-points, on the structure relaxed from parallel spins. With the two compared states relaxed and with the full k-points, this state lies 20 meV per Co below the state without moments."]}}